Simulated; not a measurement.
{"formula": "Pd3Ag2S", "space_group": "P4_132", "property": "band gap", "method": {"name": "HSE06, without phonons or spin–orbit coupling", "program": "dft", "known_error": "In our tests HSE06 closed several narrow gaps, of up to 0.3 eV, and an optical one of 0.75 eV. A zero can also be false where the real crystal has a lower symmetry."}, "notes": ["The calculation keeps the crystal's symmetry, so it could miss a gap that needs orbitals or charges to order, or atoms to pair."], "values": {"band_gap_eV": 0.0}, "measured": ["Measured on Pd3Ag2S (phase not stated): band gap 0 eV (a metal, no gap)."], "structure": {"cell": {"a": 7.284}, "sites": [["Pd", "12d", 0.125, 0.1946, 0.4446], ["Ag", "8c", 0.0586, 0.0586, 0.0586], ["S", "4a", 0.375, 0.375, 0.375]], "relaxed_in": "r²SCAN", "starting_structure": "a calculated one from the Materials Cloud three-dimensional crystals database, as copied in the data set Massive Atomic Diversity"}, "ground_state": {"method": "r²SCAN", "program": "dft", "energy_above_hull_meV_per_atom": 0, "band_gap_eV": 0.0, "magnetic_order": "none"}, "run_times": {"this_property": ["HSE06 single point with band energies (24 atoms, 54 k-points, bands at 5 k-points): 3.7 min on 32 vCPUs (AMD EPYC).", "HSE06 single point (24 atoms, 54 k-points): 1.8 min on 16 vCPUs (AMD EPYC).", "Together these used 2.4 vCPU-hours."]}}